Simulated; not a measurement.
{"formula": "BaSi(PO4)2", "space_group": "C2/m", "property": "point defect", "of": {"defect": "Pr on Ba's site"}, "method": {"name": "HSE06 supercell at one k-point, with the atoms held where r²SCAN left them after a search in PBEsol, and corrected for its size, with the 4f electrons of Pr held in the core, as many as Pr³⁺ has", "program": "VASP 6.6.1, with our DFT code for the band gap and the permittivities, and pydefect 0.10.1 for the correction", "known_error": "This sort of defect wasn't checked systematically, but donors' levels deeper than 0.1 eV were 0.3 eV from measured ones on average, and anion vacancies' 0.5 eV; any level at which the 4f shell of Pr gains or loses an electron is missing, and so is any charge that needs one."}, "notes": ["Charges from +1 to −3 were calculated, in a supercell of 96 atoms whose images lie 10.5 Å apart. There, at one mean-value k-point, away from Γ, VASP relaxed 23 defect structures with PBEsol, and then, with r²SCAN, the best at each charge that the defect held. A relaxation stops, often at its first step in the second functional, once it is predicted to gain under 4 meV more in the first or 8 meV in the second, and that gain is counted. One that runs out of steps may have up to 50 meV left. The size correction (after Kumagai and Oba) uses a static permittivity of 7.1 to 9.3 by axis.", "The 4f electrons of Pr are held in the core, so any band edge, level or trapping that they would bring is left out.", "Only the nearest neighbours are listed, so longer bonds may be left out.", "The remaining notes are on the crystal's structure and ground state.", "The gap in r²SCAN is typically 20 to 30% too narrow, by our tests."], "caution": "Some of these results are doubtful; see the notes after them.", "values": {"host_band_gap_eV": 7.39, "stable_charges": [1, 0, -1, -2], "transition_levels": [{"charges": "+1/0", "above_valence_band_eV": 5.39, "below_conduction_band_eV": 2.0}, {"charges": "0/-1", "above_valence_band_eV": 6.26, "below_conduction_band_eV": 1.14}, {"charges": "-1/-2", "above_valence_band_eV": 6.64, "below_conduction_band_eV": 0.75}]}, "structure": {"cell": {"a": 7.902, "b": 4.974, "c": 7.658, "beta": 94.73}, "sites": [["Ba", "2a", 0, 0, 0], ["Si", "2c", 0, 0, 0.5], ["P", "4i", 0.3658, 0, 0.6909], ["O", "4i", 0.2171, 0, 0.5524], ["O", "4i", 0.3203, 0, 0.8793], ["O", "8j", 0.0233, 0.2478, 0.3348]], "relaxed_in": "r²SCAN", "starting_structure": "a calculated one from the Open Quantum Materials Database"}, "ground_state": {"method": "r²SCAN", "program": "our DFT code", "energy_above_hull_meV_per_atom": 0, "magnetic_order": "none"}, "notes_on_the_results": {"notes": ["VASP then ran HSE06 on five of the defect's structures and on the perfect cell, with the atoms held. Those are the states that were stable in r²SCAN or might become so, and the hybrid hasn't tested any other charge. The valence-band top is the perfect cell's highest level, moved by r²SCAN's step from its k-point to the true top, and the gap of 7.4 eV is HSE06's by our DFT code.", "As the Fermi level rises through the gap, the defect's charge goes from +1 to 0, then −1, then −2. (+1/0) lies 5.39 eV above the valence-band top and 2.00 eV below the conduction-band bottom. (0/−1) lies 6.26 eV above the valence-band top and 1.14 eV below the conduction-band bottom. (−1/−2) lies 6.64 eV above the valence-band top and 0.75 eV below the conduction-band bottom.", "Counting from the valence-band top, the study from r²SCAN's energies, in the same gap, has (+1/0) at 5.49 eV; (0/−1) at 6.33 eV; (−1/−2) at 6.65 eV.", "At a charge of +1, it has 10 O at 2.59 to 2.89 Å, where Ba had 10 O at 2.77 to 2.97 Å. At a charge of 0, with one unpaired electron and 95% of the atoms' spin on one Pr, it has 10 O at 2.67 to 2.94 Å, where Ba had 10 O at 2.77 to 2.97 Å. At a charge of −1, it has 5 O at 2.17 to 3.03 Å, where Ba had 10 O at 2.77 to 2.97 Å (of which 5 O are now 2.97 to 3.99 Å away), and lies 0.7 Å off the site, and one O atom has moved 1.5 Å away from the defect's site. At a charge of −2, with one unpaired electron and 81% of the atoms' spin on one Pr, it has 5 O at 2.23 to 2.82 Å, where Ba had 10 O at 2.77 to 2.97 Å (of which 5 O are now 3.15 to 3.82 Å away), and lies 0.8 Å off the site, and one O atom has moved 1.5 Å away from the defect's site.", "At a charge of −3, HSE06 leaves a force of 0.9 eV/Å, net of any in the perfect cell, on an atom of a localised state that misses being stable by 0.27 eV, so that state might gain up to some tenths of an eV by relaxing.", "HSE06 often makes so wide a gap too narrow, by a few tenths of an eV or, in the widest, by over 2 eV, so levels may lie further from one edge or both than is given, and one just inside the true gap may be missed."]}, "run_times": {"this_property": ["Our DFT code, r²SCAN single point (12 atoms, 64 k-points): 7 s on 4 vCPUs (AMD EPYC).", "Our DFT code, HSE06 single point with band energies (12 atoms, 36 k-points, bands at 2 k-points): 30 s on 16 vCPUs (AMD EPYC).", "Our DFT code, r²SCAN single point with band energies (12 atoms, 147 k-points, bands at 4 k-points): 12 s on 4 vCPUs (AMD EPYC).", "Our DFT code, r²SCAN DFPT Γ-point phonons, permittivity and Born charges with their ground state (12 atoms, 64 k-points, further k-points of its own for the field's response): 18 s on 16 vCPUs (AMD EPYC).", "pydefect, finite-size charge corrections, 28 runs: 2 to 4 s each on 4 vCPUs, summing to 71 s.", "Its runs, timed or not, include those on the perfect crystal, and the semilocal search for the defect's structures."]}}